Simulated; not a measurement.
{"material": "amorphous As₃₄Ga₂₄Se₄₂", "nominal_atomic_percent": {"As": 34.0, "Ga": 24.0, "Se": 42.0}, "how_its_cells_were_made": "A learned potential (a NEP) cooled 6 melts of about 100 atoms (starting temperature 1200 K) at 0.7 K/ps, under 0.3 GPa, and another, PET-MAD, annealed them. VASP, in r²SCAN+rVV10 without spin, then relaxed each glass's atoms and volume at 0 K. The melts were cooled under a load, which was chosen to bring six trial glasses near their measured densities. So fast a quench leaves more disorder than a real glass has, and the composition may really crystallise or unmix.", "cell": "Number 1 of 6. One cell's values scatter about the glass's.", "atoms_in_the_cell": {"As": 34, "Ga": 24, "Se": 42}, "structure": {"method": "A learned potential's quench, last relaxed in r²SCAN+rVV10 by our DFT code.", "cubic_cell_side_angstrom": 13.813, "positions_angstrom": {"As": [[1.83, 0.34, 9.84], [9.19, 10.43, 4.45], [11.68, 12.41, 8.88], [6.66, 6.92, 7.44], [2.38, 12.8, 7.82], [9.57, 13.3, 3.27], [5.53, 2.75, 7.54], [5.82, 9.04, 8.48], [9.86, 12.53, 5.58], [1.63, 12.48, 11.6], [7.34, 11.88, 10.93], [9.12, 10.75, 8.16], [7.78, 12.48, 6.93], [13.18, 10.84, 7.63], [4.93, 4.63, 9.04], [6.55, 8.97, 6.12], [1.56, 10.63, 8.69], [6.39, 1.25, 9.35], [8.76, 3.87, 9.35], [4.4, 5.96, 7.0], [8.6, 0.52, 8.41], [3.44, 7.74, 8.42], [8.89, 2.03, 6.47], [2.43, 9.31, 6.78], [1.71, 5.21, 10.81], [2.8, 3.46, 9.43], [7.81, 9.69, 9.92], [9.02, 8.98, 6.48], [1.13, 6.35, 8.58], [0.16, 0.24, 12.87], [12.99, 7.67, 9.49], [7.57, 3.96, 7.11], [12.26, 8.57, 7.3], [0.62, 7.72, 6.42]], "Ga": [[9.91, 5.73, 3.72], [8.5, 2.94, 1.27], [12.31, 1.88, 10.26], [5.06, 9.86, 13.1], [4.97, 11.97, 10.39], [4.42, 10.33, 2.89], [2.47, 7.17, 3.24], [0.22, 1.42, 3.86], [10.97, 10.23, 1.17], [1.06, 11.32, 4.02], [4.06, 5.98, 13.5], [10.89, 3.5, 6.77], [1.36, 8.95, 0.96], [3.85, 0.24, 3.9], [4.85, 2.54, 1.16], [11.65, 13.0, 12.34], [11.69, 7.36, 0.08], [1.36, 0.7, 1.14], [11.32, 5.89, 10.09], [10.96, 4.46, 0.37], [2.55, 3.65, 3.54], [8.04, 7.04, 0.99], [7.15, 13.5, 2.94], [10.37, 1.76, 3.43]], "Se": [[6.93, 1.22, 0.8], [1.96, 6.61, 0.86], [13.05, 9.37, 13.64], [10.32, 12.32, 0.32], [11.29, 9.7, 3.47], [12.08, 1.82, 5.14], [4.69, 12.37, 8.04], [11.83, 5.92, 2.1], [12.3, 5.51, 12.43], [4.12, 3.66, 13.01], [10.43, 0.88, 11.23], [3.74, 13.76, 11.58], [13.24, 12.01, 5.61], [3.15, 10.57, 0.78], [3.34, 11.75, 4.59], [3.89, 9.93, 11.04], [8.71, 3.56, 3.6], [10.94, 5.72, 5.89], [12.16, 3.89, 8.89], [6.94, 11.29, 13.22], [1.35, 5.48, 4.46], [8.97, 6.16, 10.06], [2.29, 1.69, 5.1], [4.77, 4.1, 2.95], [8.56, 4.89, 13.63], [5.94, 7.53, 13.52], [3.7, 0.32, 1.45], [0.2, 2.4, 11.91], [5.98, 0.77, 4.68], [12.44, 11.26, 10.83], [4.57, 8.08, 3.68], [13.27, 0.48, 8.51], [7.17, 2.94, 10.85], [13.8, 13.08, 2.62], [9.62, 8.52, 13.59], [8.04, 7.15, 3.33], [6.59, 11.17, 2.51], [0.68, 9.01, 3.32], [1.55, 4.18, 7.52], [0.73, 2.89, 1.95], [10.86, 2.14, 0.94], [3.38, 6.74, 11.22]]}}, "density": {"method": "The volume that VASP's r²SCAN+rVV10 gave after the learned potential's quench.", "known_error": "It was about 4% under the measured density in 32 chalcogenide glasses and films.", "g_per_cm3": 4.75}, "thermal_conductivity": {"method": "Calculated by the harmonic theory of Allen and Feldman, in r²SCAN+rVV10 without spin, by our plane-wave PAW DFT code. That relaxed the cell's atoms again at its volume, to 0.003 eV/Å, and found its force constants by perturbation theory, at 420 eV and Γ. They were interpolated to 4×4×4 wavevectors. The long-ranged forces of the Born charges are left out in this cell, where the filled and empty levels at that k-point, which may be a defect's, lie within 0.5 eV, and the levels there are smeared by 0.05 eV. A mode's diffusivity sums its couplings to the others by the heat flux, and we gave that sum's delta function a Gaussian's standard deviation of 0.47 meV, which is four spacings of the lower half of the modes. The modes have Bose–Einstein statistics, and the structure is frozen at every temperature. Anharmonicity, the long free paths of sound waves, any electrons' heat and a film's interfaces are left out.", "known_error": "It usually reads low, and it failed its check on changes. For about 35 chalcogenide glasses and films at room temperature, it gave a median of about 0.75 of the measured value, and 0.6 to 1.15 for eight in ten. Most bulk selenides read about 0.7, as did Ge₂Sb₂Te₅, the best-measured film, while one laboratory's films and two Te-rich glasses mostly read high. It followed the changes among bulk Ge–Ga–Se glasses, but among like tellurides it did worse than assuming none. Other temperatures are unchecked, and many such glasses soften or crystallise below 600 K.", "at_300_k_w_per_m_k": 0.198, "along_x_y_and_z_at_300_k_w_per_m_k": [0.19, 0.217, 0.188], "by_temperature_w_per_m_k": {"100 K": 0.172, "150 K": 0.187, "200 K": 0.193, "250 K": 0.197, "300 K": 0.198, "400 K": 0.2, "500 K": 0.201, "600 K": 0.202}}, "run_times": ["r²SCAN+rVV10 relaxation, perturbation theory and Allen–Feldman sums in our DFT code (100 atoms): 3,445 s on 16 vCPUs (AMD EPYC)."]}